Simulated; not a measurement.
{"formula": "BaAgSn2Se6", "space_group": "C2/c", "property": "electric field gradients and quadrupole couplings", "method": {"name": "r²SCAN+rVV10", "program": "dft", "known_error": "In our tests on 74 crystals, 83 quadrupole couplings of various elements lay typically 10% from the measured ones, and within 25% four times in five, though small ones can be far off."}, "notes": ["The gradients are for atoms at rest. Vzz is the tensor's principal value of largest size. A coupling is the size of eQVzz/h, for the isotope's tabulated quadrupole moment Q (Stone, IAEA, INDC(NDS)-0833, 2021). A site's number counts its element's sites in the structure's order.", "Spin–orbit coupling is left out, which can move the gradients at and beside Sn. In our tests it moved some heavy elements' by next to nothing, and Bi's in Bi₂Se₃ by over half.", "The remaining notes are on the crystal's structure and ground state.", "r²SCAN+rVV10 puts Cu's and Ag's filled d levels too high, so such a compound's gap is typically 0.6 to 1.1 eV too narrow, and can close."], "caution": "Some of these results are doubtful; see the notes after them.", "structure": {"cell": {"a": 14.698, "b": 12.214, "c": 7.096, "beta": 113.2}, "sites": [["Ag", "4e", 0, 0.1091, 0.25], ["Ba", "4e", 0, 0.6951, 0.25], ["Sn", "8f", 0.2278, 0.3933, 0.3704], ["Se", "8f", 0.1008, 0.0769, 0.6296], ["Se", "8f", 0.1215, 0.4797, 0.5402], ["Se", "8f", 0.1606, 0.2088, 0.2154]], "relaxed_in": "r²SCAN+rVV10", "starting_structure": "a calculated one from the Alexandria database"}, "values": {"sites": {"Ag": {"Vzz_1e21_V_per_m2": -2.76, "asymmetry": 0.01}, "Ba": {"Vzz_1e21_V_per_m2": -5.42, "asymmetry": 0.82, "Vzz_axis": "along b", "isotope": "137Ba", "quadrupole_coupling_size_MHz": 30.9, "highest_NQR_line_MHz": 17.1}, "Sn": {"Vzz_1e21_V_per_m2": 15.5, "asymmetry": 0.31}, "Se1": {"Vzz_1e21_V_per_m2": -29.7, "asymmetry": 0.84}, "Se2": {"Vzz_1e21_V_per_m2": -29.6, "asymmetry": 0.9}, "Se3": {"Vzz_1e21_V_per_m2": 26.2, "asymmetry": 0.1}}}, "ground_state": {"method": "r²SCAN+rVV10", "program": "dft", "energy_above_hull_meV_per_atom": 100, "magnetic_order": "none"}, "notes_on_the_results": {"notes": ["At Ag, Sn, Se1, Se2 and Se3, a coarser mesh of k-points may change the gradient by up to a quarter, or by 0.04 × 10²¹ V/m² where it is small.", "Where the asymmetry is near 1, Vzz's sign and axis say little."]}, "run_times": {"this_property": ["r²SCAN+rVV10 single point with electric field gradients, 2 runs (20 atoms): 35 s (168 k-points) and 62 s (360 k-points) on 16 vCPUs (AMD EPYC)."]}}